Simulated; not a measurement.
{"formula": "PdS2O6F2", "space_group": "P-3", "property": "magnetic ordering temperature, exchange couplings and magnons", "method": {"name": "r²SCAN+rVV10 fit to collinear orders' energies, with a classical Monte Carlo", "program": "The DFT code and UppASD 6.0.2", "known_error": "On insulators in our tests, it came within a quarter of the measured ordering temperature for 8 of 17, and was mostly too high."}, "notes": ["These values belong to the calculated collinear order, which may well not be the real one, and another order would have others.", "The couplings are from the energies of collinear orders, with the relaxed crystal held. 6 runs were made, in cells of up to 22 atoms. The k-meshes have 32 to 36 points.", "The model leaves out anisotropy, which can hold a collinear order against a small gain.", "The Curie–Weiss temperature is much rougher than an ordering temperature, and can have the wrong sign where couplings compete.", "A coupling's neighbours are the number of such pairs that an atom of its first site has, on average.", "With the same couplings, quantum spins S would have mean-field and Curie–Weiss temperatures (S + 1)/S times as large as these classical ones.", "The remaining notes are on the crystal's structure and ground state.", "Without a U, the gap in r²SCAN+rVV10 of a compound with moments on an open d shell can be several times too narrow.", "r²SCAN+rVV10 can choose the wrong magnetic order, or give one to a crystal that really has none."], "caution": "Some of these results are doubtful; see the notes after them.", "structure": {"cell": {"a": 4.985, "c": 6.909}, "sites": [["Pd", "1a", 0, 0, 0], ["S", "2d", "1/3", "2/3", 0.238], ["O", "6g", 0.0536, 0.3806, 0.189], ["F", "2d", "1/3", "2/3", 0.4635]], "relaxed_in": "r²SCAN+rVV10", "starting_structure": "a calculated one from the Alexandria database"}, "values": {"curie_temperature_K": null, "mean_field_temperature_K": null, "curie_weiss_temperature_K": 6.6, "model_keeps_the_order": false, "magnon_bandwidth_meV": null, "mean_spins_with_what_they_induce_μB": {"Pd": 2.0}, "chief_couplings": [{"pair": "Pd–Pd", "distance_Å": 4.98, "neighbours": 6, "J_meV": 0.3}, {"pair": "Pd–Pd", "distance_Å": 6.91, "neighbours": 2, "J_meV": -0.01}, {"pair": "Pd–Pd", "distance_Å": 8.52, "neighbours": 6, "J_meV": -0.01}]}, "ground_state": {"method": "r²SCAN+rVV10", "program": "dft", "energy_above_hull_meV_per_atom": 0, "magnetic_order": "ferromagnetic", "kind_of_order_is_decided_in_this_method": false}, "notes_on_the_results": {"notes": ["They are fitted to E = −Σ J e·e over pairs of unit vectors, so a positive J favours parallel spins. There are 3 couplings, out to 8.5 Å, which take in those of longer bonds. They have as many terms as there are energies, so nothing tests the fit. One of the orders lies 0.07 meV per spin below the calculated order.", "All of one atom's couplings add up to: Pd +1.70 meV.", "Cooled in UppASD, the model ends in another collinear order, 0.07 meV per spin below this order. That gain is 7.8% of the cooled state's energy. In that state the Pd–Pd pairs at 6.91 Å that are parallel in this order have a mean cosine of −1.00, and the Pd–Pd pairs at 8.52 Å that are parallel in this order have a mean cosine of −1.00.", "In a classical Monte Carlo (UppASD) the cooled state orders at 4.6 K, against 7.1 K in mean field. Since that state isn't the collinear order that was calculated, neither of its temperatures is given as a value.", "The remaining notes are on the crystal's structure and ground state.", "The magnetic order is undecided, since the lowest states are too close to rank with confidence."]}, "run_times": {"this_property": ["r²SCAN+rVV10 single point, 6 runs (22 atoms, spin-polarised): from 7 s to 11 s (both of those: 36 k-points) on 16 vCPUs (AMD EPYC), summing to 54 s.", "UppASD, classical Heisenberg Monte Carlo temperature scan with the model's ground state (1 spin and 7 couplings per cell, supercells of some thousands of spins): 27 s on 16 vCPUs (AMD EPYC).", "Together these used 22 vCPU-minutes."]}}